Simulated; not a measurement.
{"formula": "AgIrBr4", "space_group": "C2/m", "property": "electric field gradients and quadrupole couplings", "method": {"name": "r²SCAN+rVV10", "program": "dft", "known_error": "These runs use's own PAW data, which differ from the ground state's."}, "notes": ["The gradients are for atoms at rest. Vzz is the tensor's principal value of largest size. A coupling is the size of eQVzz/h, for the isotope's tabulated quadrupole moment Q (Stone, IAEA, INDC(NDS)-0833, 2021). A site's number counts its element's sites in the structure's order.", "Spin–orbit coupling is left out, which can move the gradients at and beside Ir. In our tests it moved some heavy elements' by next to nothing, and Bi's in Bi₂Se₃ by over half.", "The remaining notes are on the crystal's structure and ground state.", "r²SCAN+rVV10 puts Cu's and Ag's filled d levels too high, so such a compound's gap is typically 1 to 2 eV too narrow, and can close."], "values": {"sites": {"Ag": {"Vzz_1e21_V_per_m2": 7.04, "asymmetry": 0.5}, "Ir": {"Vzz_1e21_V_per_m2": -16.0, "asymmetry": 0.33, "Vzz_axis": "towards a neighbouring Br", "isotope": "191Ir", "quadrupole_coupling_size_MHz": 315, "highest_NQR_line_MHz": 161}, "Br1": {"Vzz_1e21_V_per_m2": -39.7, "asymmetry": 0.42, "isotope": "79Br", "quadrupole_coupling_size_MHz": 296, "highest_NQR_line_MHz": 152}, "Br2": {"Vzz_1e21_V_per_m2": 37.4, "asymmetry": 0.25, "isotope": "79Br", "quadrupole_coupling_size_MHz": 279, "highest_NQR_line_MHz": 141}}}, "structure": {"cell": {"a": 11.692, "b": 3.748, "c": 7.129, "beta": 102.53}, "sites": [["Ag", "2a", 0, 0, 0], ["Ir", "2d", 0, 0.5, 0.5], ["Br", "4i", 0.1189, 0, 0.4091], ["Br", "4i", 0.3726, 0, 0.1688]], "relaxed_in": "r²SCAN+rVV10", "starting_structure": "a calculated one from the Alexandria database"}, "ground_state": {"method": "r²SCAN+rVV10", "program": "dft", "energy_above_hull_meV_per_atom": 37, "magnetic_order": "none"}, "notes_on_the_results": {"notes": ["By Löwdin's projections in the DFT code, Ir's d orbitals hold 7.81 electrons, and dxy + dx²−y² − (dxz + dyz)/2 − dz² is −0.10, with z along the axis of Vzz. These counts move charge from anions to cations, so they compare only between sites with like neighbours, and to about 0.03 electron. A positive imbalance makes Vzz more positive, but uneven p orbitals, which aren't counted, often outweigh it.", "The gradient at Ir is less sure than the known error says."]}, "run_times": {"this_property": ["r²SCAN+rVV10 single point with electric field gradients (6 atoms, 288 k-points): 22 s on 4 vCPUs (Intel Xeon).", "r²SCAN+rVV10 single point (6 atoms, 288 k-points): 34 s on 4 vCPUs (Intel Xeon).", "Together these used 3.7 vCPU-minutes."]}}